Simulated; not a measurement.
{"material": "amorphous SiO₂/largely crystalline HfO₂ with an oxide layer of Lu, at 3.6×10¹⁴ cations/cm²", "family": "thinner and thicker dipole layers between amorphous silica and largely crystalline hafnia", "design": {"dopant": "Lu", "codopant": null, "share": 50, "cations": 4}, "added_cations_1e14_per_cm2": {"Lu": 3.63}, "method": "Learned potentials made this structure. NEP89 quenched the two films, and PET-MAD relaxed them, and then, with every mass set to 25 u, melted the middle of the stack at 5000 K, held it at 3200 K for 4.5 ps, cooled it to 1400 K in 9 ps and then to 100 K, and relaxed it. r²SCAN at 500 eV (PAW, Γ point, dipole correction) then relaxed it for up to 12 steps, towards 0.12 eV/Å. Atoms tagged 0 stayed where the potentials put them, and those tagged 2 moved as one body. The undoped stacks' and crystalline oxides' values were calculated beforehand in the DFT code, with the same PAW files. A threshold shift is the vacuum step of a blank, which is the same stack with a layer of HfO₂, less this stack's. The blank's layer has as many cations as this one. What HSE06 adds to the blank is taken from a blank with eight. No cell was tested for whether bonds still join the silica to the hafnia.", "check_against_measurements": "At this dose the method failed its check. With La, Al and Y, mean shifts from the blank were 0.165 V off, where predicting no shift gives 0.166, though the three came out in the measured order. From the stack with no layer, which wasn't the check's zero, they were 0.05 V off. The measured values were interpolated or scaled from other doses, and the other elements and quantities are unchecked at this one. No measured shift was compared for Lu.", "limits": "There is no silicon channel, gate metal or fixed charge, and the layer was put at the interface by hand. The potentials have no explicit long-range electrostatics. PET-MAD's energies favour large dipoles more than r²SCAN's do, so it probably exaggerates differences between layers. The slab's free faces can set its gap. The melt's height is fixed by an assumed volume for each oxide, which the added thickness mostly repeats.", "note": "This is one small glass. Its step scatters from glass to glass by 0.6 to 1.2 V, depending on the layer, so only the mean of many is a prediction. A state's shares are as the DFT code divides it among the atoms, and another division would give other shares.", "zero_of_the_shifts": "The blank only adds HfO₂ to HfO₂, which should shift nothing, yet its vacuum step lies 0.21 ± 0.05 V from that of the stack with no layer, for an unknown cause. So the zero of these shifts is unsure by about that much, and those from the blank were mostly more negative than the measured ones. This layer's mean shift is negative from the blank and positive from the stack with no layer, so the calculation doesn't show which way it moves a threshold.", "threshold_shift_of_all_cells_V": {"mean": -0.047, "standard_error": 0.087, "cells": 128, "mean_from_the_stack_with_no_layer": 0.166}, "r2SCAN": {"vacuum_step_hafnia_less_silica_eV": -1.552, "slab_gap_eV": 4.27, "highest_filled_state_shares": {"O": 0.96, "Si": 0.0, "Hf": 0.04, "Lu": 0.0}, "lowest_empty_state_shares": {"O": 0.5, "Si": 0.01, "Hf": 0.48, "Lu": 0.02}, "threshold_shift_V": -0.367, "largest_force_left_eV_per_angstrom": 0.099, "dopants": {"Lu": {"effective_coordination_number": 4.63, "oxygen_bond_angstrom": 2.169, "share_of_its_oxygens_on_Si": 0.69, "share_of_its_oxygens_on_Hf": 0.5}}, "Si_O_Si_bridges": 40, "oxygens_on_one_Si": 16, "O_O_bonds": 0}, "structure_from_the_learned_potentials": {"cell_angstrom": [10.5, 10.5, 28.0], "elements": "O O O O O O O O Si O Si O O O Si O Si O O Si O Si O O Si Si Si O O O Si O O O Si O Si O O O Si O O O O O O O O Si Si Si Si O Si O O O O Si O O Si O Si O Si O O O Si Si Hf O O Hf Hf O O O O Hf O O O O O Hf O Hf O O O O Hf O O Hf O Hf O Hf O O O O O O Hf O O O O Hf Hf Hf O Hf O O Hf O O O Hf O Hf O O O Hf Hf O O Hf O Hf O O O Hf O Hf O O Lu Lu O O O Lu O O Lu", "tags": "0010101011011011001010000001111001010101011010001010001011110011101010112121222212122121111211212112121222112222121121221121221221221121111212111111111111", "positions_angstrom": [[5.346, 7.885, 5.58], [6.791, 5.822, 5.981], [8.758, 9.863, 9.786], [0.037, 2.566, 6.796], [6.473, 6.553, 13.949], [3.437, 4.273, 8.215], [1.086, 5.58, 11.492], [1.665, 0.792, 5.828], [3.623, 8.612, 11.57], [6.235, 0.554, 10.256], [1.586, 2.216, 6.59], [5.531, 5.525, 11.653], [0.433, 10.313, 11.042], [2.336, 8.826, 7.326], [7.227, 10.122, 9.359], [1.801, 3.37, 10.127], [7.77, 0.373, 6.429], [4.191, 5.452, 5.956], [7.544, 5.301, 10.132], [1.474, 7.513, 7.803], [6.351, 3.189, 10.496], [8.383, 5.905, 6.25], [7.542, 0.557, 8.024], [5.347, 9.317, 7.776], [9.937, 8.491, 6.04], [5.214, 8.133, 8.891], [2.143, 9.734, 5.965], [2.21, 1.66, 14.254], [4.825, 7.971, 12.452], [4.051, 8.381, 9.994], [9.672, 9.326, 10.978], [5.153, 6.782, 7.976], [8.458, 3.424, 8.115], [5.096, 1.819, 12.294], [2.932, 2.97, 9.03], [3.277, 10.089, 12.129], [5.375, 6.476, 6.378], [7.278, 1.159, 16.391], [8.534, 5.994, 7.875], [2.263, 7.734, 11.839], [9.028, 3.075, 6.617], [6.433, 3.756, 16.152], [9.977, 4.611, 9.737], [8.937, 9.77, 6.13], [10.193, 7.784, 10.89], [9.098, 7.178, 5.503], [3.725, 9.862, 5.524], [1.899, 6.135, 7.023], [0.121, 3.223, 12.051], [8.52, 4.809, 8.986], [5.231, 6.467, 12.937], [2.922, 4.879, 6.784], [5.168, 9.394, 6.148], [10.449, 7.977, 7.494], [9.035, 10.25, 13.578], [0.84, 8.941, 5.261], [6.654, 8.562, 9.55], [0.153, 9.974, 13.876], [5.268, 10.251, 15.092], [1.486, 2.78, 15.239], [6.382, 10.398, 5.715], [2.355, 1.893, 7.976], [1.138, 7.086, 10.866], [4.094, 2.173, 9.821], [5.429, 1.894, 10.726], [8.192, 1.866, 5.92], [6.776, 10.291, 15.709], [2.261, 3.598, 5.992], [1.67, 7.129, 9.347], [8.988, 4.465, 5.766], [0.58, 4.182, 10.818], [6.756, 4.517, 11.318], [3.95, 2.448, 22.314], [8.694, 9.356, 12.292], [2.662, 4.202, 22.684], [10.125, 6.318, 16.268], [1.285, 4.2, 21.214], [0.163, 9.451, 20.918], [7.943, 5.944, 20.723], [7.937, 9.445, 20.723], [8.122, 6.051, 17.251], [3.947, 9.448, 22.315], [1.318, 0.998, 18.908], [5.416, 5.949, 20.916], [5.101, 7.698, 22.735], [3.829, 4.632, 18.437], [2.689, 9.449, 20.731], [6.998, 5.505, 15.539], [10.431, 5.626, 18.127], [8.692, 4.938, 18.789], [7.597, 4.165, 12.633], [7.907, 7.697, 22.676], [4.655, 2.054, 17.895], [10.363, 2.563, 15.462], [1.284, 7.701, 21.216], [1.796, 6.022, 16.458], [2.656, 0.699, 22.686], [0.872, 9.499, 18.307], [1.227, 7.706, 19.141], [3.953, 5.948, 22.312], [6.7, 0.698, 19.06], [6.536, 4.2, 21.209], [8.84, 3.083, 18.023], [10.348, 7.701, 22.739], [5.103, 4.199, 22.736], [2.659, 7.702, 22.687], [0.459, 7.164, 14.524], [1.48, 4.08, 19.166], [9.196, 9.448, 22.307], [2.693, 5.952, 20.73], [0.165, 2.451, 20.918], [5.412, 9.451, 20.919], [2.911, 8.111, 14.863], [9.198, 2.45, 22.308], [2.232, 6.146, 14.456], [10.361, 1.718, 17.449], [5.099, 0.7, 22.738], [2.964, 2.738, 18.604], [7.906, 0.701, 22.672], [10.346, 0.7, 22.736], [7.612, 9.56, 18.628], [3.988, 5.78, 13.709], [7.909, 4.202, 22.685], [1.632, 4.207, 14.512], [6.529, 0.7, 21.206], [7.939, 2.458, 20.724], [1.103, 8.997, 15.368], [0.168, 5.952, 20.923], [10.35, 4.198, 22.738], [3.77, 7.252, 18.303], [1.282, 0.7, 21.214], [9.197, 5.948, 22.31], [8.982, 5.187, 15.014], [7.971, 9.836, 14.708], [6.532, 7.7, 21.206], [2.42, 9.336, 17.049], [2.109, 5.941, 18.5], [6.6, 9.165, 16.889], [9.408, 10.411, 18.389], [2.691, 2.446, 20.732], [5.356, 6.097, 18.467], [5.413, 2.451, 20.918], [6.557, 2.496, 17.72], [6.626, 4.356, 18.99], [9.165, 1.323, 13.205], [9.193, 3.445, 13.675], [0.815, 1.152, 12.482], [10.334, 8.242, 16.82], [6.606, 7.685, 19.119], [1.878, 2.626, 16.84], [4.104, 0.742, 13.629], [5.522, 6.526, 16.553], [0.435, 0.168, 16.449], [4.311, 8.443, 16.481]]}, "structure_after_r2SCAN": {"cell_angstrom": [10.5, 10.5, 28.0], "elements": "O O O O O O O O Si O Si O O O Si O Si O O Si O Si O O Si Si Si O O O Si O O O Si O Si O O O Si O O O O O O O O Si Si Si Si O Si O O O O Si O O Si O Si O Si O O O Si Si Hf O O Hf Hf O O O O Hf O O O O O Hf O Hf O O O O Hf O O Hf O Hf O Hf O O O O O O Hf O O O O Hf Hf Hf O Hf O O Hf O O O Hf O Hf O O O Hf Hf O O Hf O Hf O O O Hf O Hf O O Lu Lu O O O Lu O O Lu", "tags": "0010101011011011001010000001111001010101011010001010001011110011101010112121222212122121111211212112121222112222121121221121221221221121111212111111111111", "positions_angstrom": [[5.346, 7.885, 5.58], [6.791, 5.822, 5.981], [8.753, 9.868, 9.793], [0.037, 2.566, 6.796], [6.507, 6.555, 13.91], [3.437, 4.273, 8.215], [1.104, 5.594, 11.473], [1.665, 0.792, 5.828], [3.636, 8.611, 11.564], [6.214, 0.536, 10.242], [1.586, 2.216, 6.59], [5.524, 5.481, 11.65], [0.448, 10.31, 11.026], [2.336, 8.826, 7.326], [7.224, 10.114, 9.354], [1.801, 3.371, 10.12], [7.77, 0.373, 6.429], [4.191, 5.452, 5.956], [7.555, 5.279, 10.148], [1.474, 7.513, 7.803], [6.368, 3.162, 10.489], [8.383, 5.905, 6.25], [7.542, 0.557, 8.024], [5.347, 9.317, 7.776], [9.937, 8.491, 6.04], [5.214, 8.133, 8.891], [2.143, 9.734, 5.965], [2.222, 1.733, 14.226], [4.832, 7.945, 12.429], [4.05, 8.391, 9.988], [9.678, 9.334, 10.974], [5.153, 6.782, 7.976], [8.458, 3.424, 8.115], [5.11, 1.817, 12.29], [2.932, 2.97, 9.03], [3.301, 10.092, 12.128], [5.375, 6.476, 6.378], [7.345, 1.249, 16.392], [8.534, 5.994, 7.875], [2.267, 7.748, 11.842], [9.028, 3.075, 6.617], [6.498, 3.832, 16.17], [9.993, 4.631, 9.71], [8.937, 9.77, 6.13], [10.192, 7.789, 10.896], [9.098, 7.178, 5.503], [3.725, 9.862, 5.524], [1.899, 6.135, 7.023], [0.128, 3.249, 12.018], [8.52, 4.809, 8.986], [5.25, 6.446, 12.922], [2.922, 4.879, 6.784], [5.168, 9.394, 6.148], [10.449, 7.977, 7.494], [9.107, 10.3, 13.57], [0.84, 8.941, 5.261], [6.657, 8.553, 9.545], [0.22, 10.024, 13.855], [5.358, 10.32, 15.079], [1.498, 2.841, 15.227], [6.382, 10.398, 5.715], [2.355, 1.893, 7.976], [1.142, 7.105, 10.862], [4.085, 2.177, 9.836], [5.429, 1.882, 10.716], [8.192, 1.866, 5.92], [6.86, 10.374, 15.713], [2.261, 3.598, 5.992], [1.678, 7.145, 9.348], [8.988, 4.465, 5.766], [0.588, 4.206, 10.792], [6.761, 4.486, 11.321], [4.023, 2.549, 22.306], [8.726, 9.394, 12.305], [2.734, 4.302, 22.676], [10.183, 6.392, 16.252], [1.358, 4.301, 21.206], [0.236, 9.552, 20.91], [8.015, 6.045, 20.716], [8.01, 9.546, 20.715], [8.199, 6.139, 17.231], [4.02, 9.549, 22.307], [1.386, 1.094, 18.898], [5.489, 6.05, 20.908], [5.174, 7.8, 22.727], [3.883, 4.727, 18.428], [2.762, 9.55, 20.724], [7.053, 5.564, 15.53], [10.502, 5.701, 18.108], [8.761, 5.038, 18.773], [7.597, 4.139, 12.642], [7.98, 7.798, 22.668], [4.73, 2.176, 17.931], [10.382, 2.6, 15.476], [1.357, 7.802, 21.208], [1.871, 6.084, 16.437], [2.729, 0.8, 22.678], [0.979, 9.583, 18.291], [1.291, 7.79, 19.136], [4.026, 6.049, 22.304], [6.779, 0.786, 19.053], [6.609, 4.301, 21.201], [8.904, 3.174, 18.026], [10.42, 7.802, 22.731], [5.176, 4.3, 22.729], [2.732, 7.802, 22.679], [0.512, 7.241, 14.516], [1.546, 4.175, 19.159], [9.268, 9.549, 22.299], [2.766, 6.053, 20.723], [0.238, 2.552, 20.91], [5.484, 9.552, 20.911], [2.982, 8.159, 14.854], [9.27, 2.551, 22.3], [2.265, 6.202, 14.432], [10.395, 1.767, 17.442], [5.172, 0.801, 22.731], [3.005, 2.823, 18.587], [7.978, 0.802, 22.664], [10.419, 0.801, 22.728], [7.68, 9.642, 18.627], [4.021, 5.769, 13.726], [7.981, 4.303, 22.677], [1.577, 4.278, 14.5], [6.602, 0.802, 21.199], [8.012, 2.559, 20.716], [1.182, 9.066, 15.358], [0.241, 6.053, 20.915], [10.423, 4.299, 22.73], [3.834, 7.341, 18.29], [1.355, 0.801, 21.206], [9.27, 6.049, 22.302], [9.029, 5.246, 15.0], [8.065, 9.911, 14.731], [6.604, 7.801, 21.198], [2.516, 9.414, 17.035], [2.171, 6.031, 18.475], [6.678, 9.253, 16.89], [9.484, 10.485, 18.365], [2.764, 2.548, 20.724], [5.402, 6.179, 18.469], [5.486, 2.552, 20.91], [6.635, 2.589, 17.741], [6.696, 4.448, 18.988], [9.232, 1.368, 13.187], [9.246, 3.503, 13.666], [0.868, 1.189, 12.419], [10.449, 8.306, 16.823], [6.681, 7.776, 19.117], [1.938, 2.713, 16.81], [4.114, 0.752, 13.638], [5.605, 6.607, 16.558], [0.54, 0.236, 16.437], [4.399, 8.511, 16.462]]}, "run_times": ["melt and quench of 2 cells with the learned potential PET-MAD, 64 runs (154 atoms): 1,735 to 4,875 s each on 4 vCPUs (AMD EPYC, Intel Xeon).", "r²SCAN relaxation, 128 runs (154 atoms): 93 to 988 s each on 16 vCPUs (AMD EPYC, Intel Xeon).", "HSE06 single point, 4 runs (154 atoms): 385 to 633 s each on 16 vCPUs (AMD EPYC, Intel Xeon)."]}